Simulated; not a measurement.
{"formula": "LaSbO4", "space_group": "P2_1/c", "property": "point defect", "of": {"defect": "O vacancy", "site": ["O", "4e", 0.0877, 0.1244, 0.333]}, "method": {"name": "HSE06 supercell at one k-point, with the atoms held where r²SCAN left them after a search in PBEsol, and corrected for its size", "program": "VASP 6.6.1, with our DFT code for the band gap and the permittivities, and pydefect 0.10.1 for the correction", "known_error": "Seven anion vacancies' levels were 0.5 eV from measured ones on average."}, "notes": ["VASP then ran HSE06 on three of the defect's structures and on the perfect cell, with the atoms held. Those are the states that were stable in r²SCAN or might become so, and the hybrid hasn't tested any other charge. The valence-band top is the perfect cell's highest level, moved by r²SCAN's step from its k-point to the true top, and the gap of 5.0 eV is HSE06's by our DFT code. These values leave out spin–orbit coupling, which hardly changes the ground state's gap.", "The remaining notes are on the crystal's structure and ground state.", "The gap in r²SCAN is typically 20 to 30% too narrow, by our tests."], "caution": "Some of these results are doubtful; see the notes after them.", "structure": {"cell": {"a": 5.421, "b": 5.095, "c": 13.672, "beta": 109.52}, "sites": [["La", "4e", 0.1553, 0.1994, 0.1638], ["Sb", "4e", 0.4189, 0.2485, 0.4306], ["O", "4e", 0.0877, 0.1244, 0.333], ["O", "4e", 0.2563, 0.5638, 0.4722], ["O", "4e", 0.3632, 0.0714, 0.5552], ["O", "4e", 0.4948, 0.1045, 0.8136]], "relaxed_in": "r²SCAN", "starting_structure": "a calculated one from the Materials Project"}, "values": {"host_band_gap_eV": 4.96, "stable_charges": [2, 0], "further_charges_may_be_stable": true, "transition_levels": [{"charges": "+2/0", "above_valence_band_eV": 2.55, "below_conduction_band_eV": 2.41}]}, "ground_state": {"method": "r²SCAN", "program": "our DFT code", "energy_above_hull_meV_per_atom": 0, "magnetic_order": "none"}, "notes_on_the_results": {"notes": ["Charges from +2 to 0 were calculated, in a supercell of 96 atoms whose images lie 10.8 Å apart. There, at one mean-value k-point, away from Γ, VASP relaxed seven defect structures with PBEsol, and then, with r²SCAN, the best at each charge that the defect held. A relaxation stops, often at its first step in the second functional, once it is predicted to gain under 4 meV more in the first or 8 meV in the second, and that gain is counted. One that runs out of steps may have up to 50 meV left. The size correction (after Kumagai and Oba) uses a static permittivity of 12.4 to 18.3 by axis. Of three sites it is on the one that is lowest at a charge of +2, by 0.54 and 0.54 eV in PBEsol. Its other charges were started only there, and on another site its levels may differ. Of the four sites that O has, only three were calculated.", "As the Fermi level rises through the gap, the defect's charge goes from +2 to 0. (+2/0) lies 2.55 eV above the valence-band top and 2.41 eV below the conduction-band bottom. It takes more than one electron at once (negative U), and there the charge +1 lies 0.14 eV higher. No negative state was found to be stable in the gap.", "Counting from the valence-band top, the study from r²SCAN's energies, in the same gap, has (+2/0) at 2.43 eV.", "At a charge of +2, its nearest Sb (at first 1.95 Å away) moves about 0.3 Å outwards. At a charge of 0, its nearest Sb (at first 1.95 Å away) moves about 0.25 Å inwards.", "No run was made at a negative charge, since the search stops where PBEsol shows no level of the defect's own for more electrons, so such a state isn't ruled out.", "HSE06 often makes so wide a gap too narrow, by a few tenths of an eV or, in the widest, by over 2 eV, so levels may lie further from one edge or both than is given, and one just inside the true gap may be missed.", "The remaining notes are on the crystal's structure and ground state.", "Only estimates put some other structures of this formula higher, so one may still be lower. They rest partly on a stored DFT result in ABINIT's r²SCAN, shifted by a fit to the scale of our DFT code's r²SCAN, and partly on a structure that a learned potential relaxed, and DFT didn't."]}, "run_times": {"this_property": ["Our DFT code, r²SCAN single point (24 atoms, 32 k-points): 17 s on 4 vCPUs (AMD EPYC).", "Our DFT code, HSE06 single point (24 atoms, 18 k-points): 1.7 min on 16 vCPUs (AMD EPYC).", "Our DFT code, r²SCAN single point with band energies (24 atoms, 60 k-points, bands at 4 k-points): 11 s on 16 vCPUs (AMD EPYC).", "Our DFT code, r²SCAN DFPT Γ-point phonons, permittivity and Born charges with their ground state (24 atoms, 32 k-points, further k-points of its own for the field's response): 80 s on 16 vCPUs (AMD EPYC).", "pydefect, finite-size charge corrections, 10 runs: 2 to 3 s each on 4 vCPUs (AMD EPYC), summing to 24 s.", "Its runs, timed or not, include those on the perfect crystal, and the semilocal search for the defect's structures."]}}